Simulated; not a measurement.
{"formula": "RbSrBrCl2", "space_group": "P4/mbm", "property": "spin–orbit splittings at the band edges", "method": {"name": "r²SCAN with spin–orbit coupling", "program": "dft", "known_error": "In our tests on 11 semiconductors with no atom heavier than tellurium, r²SCAN's split-off energies were typically 5% under the measured ones (in Carrier and Wei, arXiv:cond-mat/0403409), while its gaps are usually too narrow, and its spin splittings have had only one test against measurement (Sakano et al., arXiv:1205.3005)."}, "notes": ["The bands, and so the gap, were made self-consistent with spin–orbit coupling, with no atom moved.", "The crystal has an inversion, which with time reversal keeps every level twofold, so no band's spins are split.", "The remaining notes are on the crystal's structure and ground state.", "The gap of a halide in r²SCAN+rVV10 is typically 25 to 35% too narrow, by our tests."], "structure": {"cell": {"a": 7.603, "c": 5.977}, "sites": [["Rb", "2c", 0, 0.5, 0.5], ["Sr", "2a", 0, 0, 0], ["Br", "2b", 0, 0, 0.5], ["Cl", "4g", 0.1663, 0.6663, 0]], "relaxed_in": "r²SCAN+rVV10", "starting_structure": "a calculated one, made by putting other elements into a structure from the Materials Project or the Crystallography Open Database and relaxing it with the learned potential PET-OMat"}, "values": {"r²SCAN_gap_without_the_coupling_eV": 5.41, "r²SCAN_gap_with_the_coupling_eV": 5.36, "valence_top_at": "Z", "conduction_bottom_at": "Γ", "valence_spin_splitting_meV": 0, "valence_spin_splitting_coefficient_α_eV_Å": 0, "conduction_spin_splitting_meV": 0, "conduction_spin_splitting_coefficient_α_eV_Å": 0}, "ground_state": {"method": "r²SCAN+rVV10", "program": "dft", "energy_above_hull_meV_per_atom": 55, "magnetic_order": "none"}, "notes_on_the_results": {"notes": ["Without the coupling, neither edge is a threefold level that lies clear of the other bands, so no split-off energy is given."]}, "run_times": {"this_property": ["r²SCAN single point, 2 runs (10 atoms): 7 s (36 k-points) and 13 s (175 k-points) on 4 vCPUs (Intel Xeon).", "r²SCAN single point with band energies, 2 runs (10 atoms, 36 k-points): 9 s (bands at 3 k-points) and 22 s (bands at 35 k-points) on 4 vCPUs (Intel Xeon).", "r²SCAN+SOC single point with band energies (10 atoms, 36 k-points, with a search for the band edges over many further k-points): 9 s on 16 vCPUs (Intel Xeon).", "Together these used 5.8 vCPU-minutes."]}}